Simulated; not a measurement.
{"formula": "C8H20Cu3N2O14P4", "space_group": "P-1", "property": "magnetic ordering temperature, exchange couplings and magnons", "method": {"name": "r²SCAN+rVV10 fit to collinear orders' energies, with a classical Monte Carlo", "program": "The DFT code and UppASD 6.0.2", "known_error": "Our tests had too few crystals with such spins to give its error."}, "notes": ["These values belong to the calculated collinear order, which may well not be the real one, and another order would have others.", "The couplings are from the energies of collinear orders, with the relaxed crystal held. 26 runs were made, in cells of up to 102 atoms. The k-meshes have 12 to 24 points.", "This fit gave KCuF₃ five times its measured temperature, so with spins on Cu its temperatures may be far too high.", "The model leaves out anisotropy, which can hold a collinear order against a small gain.", "The Curie–Weiss temperature is much rougher than an ordering temperature, and can have the wrong sign where couplings compete.", "A coupling's neighbours are the number of such pairs that an atom of its first site has, on average.", "With the same couplings, quantum spins S would have mean-field and Curie–Weiss temperatures (S + 1)/S times as large as these classical ones.", "An element's sites are numbered as they come in the structure.", "The remaining notes are on the crystal's structure and ground state.", "r²SCAN binds monovalent Cu in oxides too weakly against divalent Cu and the metal, by about 0.1 eV for each Cu atom in our test against measurement. So it makes Cu₂O unstable against CuO and Cu, though the real one is stable.", "Without a U, the gap in r²SCAN+rVV10 of a compound with moments on an open d shell can be several times too narrow.", "r²SCAN+rVV10 can choose the wrong magnetic order, or give one to a crystal that really has none."], "caution": "Some of these results are doubtful; see the notes after them.", "structure": {"cell": {"a": 6.958, "b": 8.062, "c": 9.111, "alpha": 112.83, "beta": 90.88, "gamma": 93.3}, "sites": [["N", "2i", 0.3491, 0.6151, 0.0722], ["H", "2i", 0.1697, 0.4236, 0.8889], ["H", "2i", 0.1924, 0.4357, 0.582], ["H", "2i", 0.2707, 0.7258, 0.0811], ["H", "2i", 0.2958, 0.572, 0.159], ["H", "2i", 0.3568, 0.5359, 0.8253], ["H", "2i", 0.4006, 0.2495, 0.965], ["H", "2i", 0.4333, 0.2219, 0.7636], ["H", "2i", 0.4808, 0.1776, 0.2142], ["H", "2i", 0.4662, 0.839, 0.6016], ["H", "2i", 0.5217, 0.3772, 0.3895], ["Cu", "1a", 0, 0, 0], ["Cu", "2i", 0.1467, 0.7667, 0.5001], ["C", "2i", 0.2473, 0.2333, 0.3789], ["C", "2i", 0.321, 0.4727, 0.9087], ["C", "2i", 0.4448, 0.3178, 0.8871], ["C", "2i", 0.4593, 0.2385, 0.3422], ["P", "2i", 0.1037, 0.3521, 0.2843], ["P", "2i", 0.1422, 1, 0.3042], ["O", "2i", 0.0719, 0.9893, 0.6626], ["O", "2i", 0.1011, 0.2495, 0.1041], ["O", "2i", 0.0964, 0.6405, 0.6443], ["O", "2i", 0.1739, 0.9221, 0.1228], ["O", "2i", 0.2018, 0.5413, 0.3257], ["O", "2i", 0.221, 0.3079, 0.5477], ["O", "2i", 0.2544, 0.8928, 0.3776]], "relaxed_in": "r²SCAN+rVV10", "starting_structure": "a measured one from the Crystallography Open Database"}, "values": {"curie_temperature_K": null, "mean_field_temperature_K": null, "curie_weiss_temperature_K": -39, "model_keeps_the_order": false, "magnon_bandwidth_meV": null, "mean_spins_with_what_they_induce_μB": {"Cu1": 1.0, "Cu2": 1.0}, "chief_couplings": [{"pair": "Cu1–Cu2", "distance_Å": 4.36, "neighbours": 2, "spins": "opposed", "J_meV": 0.65}, {"pair": "Cu1–Cu2", "distance_Å": 5.66, "neighbours": 2, "spins": "opposed", "J_meV": -2.84}, {"pair": "Cu1–Cu2", "distance_Å": 6.11, "neighbours": 2, "spins": "opposed", "J_meV": -5.58}, {"pair": "Cu2–Cu2", "distance_Å": 4.38, "neighbours": 1, "spins": "parallel", "J_meV": 0.4}, {"pair": "Cu2–Cu2", "distance_Å": 4.65, "neighbours": 1, "spins": "parallel", "J_meV": 0.34}, {"pair": "Cu2–Cu2", "distance_Å": 8.06, "neighbours": 2, "spins": "parallel", "J_meV": -0.13}, {"pair": "Cu2–Cu2", "distance_Å": 8.58, "neighbours": 1, "spins": "parallel", "J_meV": -0.07}, {"pair": "Cu2–Cu2", "distance_Å": 8.73, "neighbours": 1, "spins": "parallel", "J_meV": -0.1}]}, "ground_state": {"method": "r²SCAN+rVV10", "program": "dft", "energy_above_hull_meV_per_atom": 164, "magnetic_order": "ferrimagnetic", "kind_of_order_is_decided_in_this_method": false}, "notes_on_the_results": {"notes": ["They are fitted to E = −Σ J e·e over pairs of unit vectors, so a positive J favours parallel spins. There are 16 couplings, out to 8.8 Å, which take in those of longer bonds. Of the couplings, 8 are too small to tell from none, and taken as none. The fit misses the energies by 0.01 meV per spin, where those energies span 12 meV per spin. One of the orders lies 0.39 meV per spin below the calculated order.", "All of one atom's couplings add up to: Cu1 +15.5, Cu2 +8.07 meV. In such a sum each counts as positive where it favours this order. In the model, parallel spins lie 10 meV per spin above this order, with the structure held.", "Cooled in UppASD, the model ends in a spiral or canted state, 0.38 meV per spin below this order. That gain is 6.7% of the cooled state's energy. In that state the Cu1–Cu2 pairs at 4.36 Å that are opposed in this order have a mean cosine of +1.00, and the Cu2–Cu2 pairs at 4.38 Å that are parallel in this order have a mean cosine of −1.00.", "In a classical Monte Carlo (UppASD) the cooled state orders at 7.9 K, against 47 K in mean field. Since that state isn't the collinear order that was calculated, neither of its temperatures is given as a value. In one direction its order has next to no stiffness, since its layers or chains are hardly coupled or since couplings cancel, and a lone layer or chain of such spins never quite orders. So the Monte Carlo's figure is only an estimate: the temperature at which the order spreads across the finite sample that was simulated, or across one of its layers. Whether and where the real crystal orders would depend on its anisotropy and on quantum fluctuations, which are left out. In a ferrimagnet the Curie–Weiss temperature describes only the susceptibility far above the transition, and says little about the transition itself.", "The remaining notes are on the crystal's structure and ground state.", "The magnetic order is undecided, since the lowest states are too close to rank with confidence."]}, "run_times": {"this_property": ["r²SCAN+rVV10 single point, 26 runs (spin-polarised): from 16 s (51 atoms, 24 k-points) to 35 s (102 atoms, 12 k-points) on 16 vCPUs (AMD EPYC), summing to 10 min.", "UppASD, classical Heisenberg Monte Carlo temperature scan with the model's ground state (3 spins and 12 couplings per cell, supercells of some thousands of spins): 36 s on 16 vCPUs (Intel Xeon).", "Together these used 3.0 vCPU-hours."]}}